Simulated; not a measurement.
{"formula": "Sm3CuSiS7", "space_group": "P6_3", "property": "electronic permittivity and Born charges", "method": {"name": "HSE06 perturbation theory, with the ions held, on the structure from r²SCAN", "program": "our DFT code", "known_error": "In our tests of HSE06 on 19 crystals without moments, the electronic permittivity was typically 2% from the measured one, and at worst 35% too low, but no tested crystal had 4f in the core."}, "notes": ["The indices and the reflectance, at normal incidence, hold well below the gap and above the vibrations, and the polarisability is by Clausius and Mossotti's relation. A single permittivity is a mean over directions, and the single index and the reflectance follow from the mean electronic permittivity. The principal indices are listed lowest first, and the birefringence is their spread.", "Tensors have x along a and y in the plane of a and b, and a Born tensor is that of the atom at its site's listed position, with a row for each direction of the field. An element's sites are numbered in the structure's order.", "The structure's stability wasn't tested in HSE06.", "The remaining notes are on the crystal's structure and ground state.", "Sm is calculated as trivalent, with its 4f electrons held in the core, so their moment and levels are left out. Its PAW file is pslibrary's, regenerated with an added f projector that was set by agreement with VASP.", "Sm's empty 4f level may really lie below the conduction band, and narrow the gap.", "r²SCAN puts Cu's and Ag's filled d levels too high, so such a compound's gap is typically 0.6 to 1.1 eV too narrow, and can close."], "caution": "Some of these results are doubtful; see the notes after them.", "structure": {"cell": {"a": 10.063, "c": 5.738}, "sites": [["Sm", "6c", 0.1257, 0.357, 0], ["Cu", "2a", 0, 0, 0.47], ["Si", "2b", "1/3", "2/3", 0.5881], ["S", "2b", "1/3", "2/3", 0.2222], ["S", "6c", 0.0892, 0.253, 0.4813], ["S", "6c", 0.1106, 0.5866, 0.7327]], "relaxed_in": "r²SCAN", "starting_structure": "a calculated one from the Materials Project"}, "values": {"electronic_permittivity": 6.46, "refractive_index": 2.54, "principal_refractive_indices": [2.504, 2.56, 2.56], "birefringence": 0.056, "reflectance_below_the_gap": 0.189, "electronic_polarisability_Å3_per_formula_unit": 38.8, "electronic_permittivity_tensor": [[6.55, 0, 0], [0, 6.55, 0], [0, 0, 6.27]], "born_charges_e": [{"site": "Sm", "mean": 4.05, "tensor": [[3.44, -0.21, -0.32], [-0.11, 4.92, -0.51], [-0.22, -0.12, 3.78]]}, {"site": "Cu", "mean": 0.32, "tensor": [[0.23, -0.01, 0], [0.01, 0.23, 0], [0, 0, 0.49]]}, {"site": "Si", "mean": 2.91, "tensor": [[2.7, 0.23, 0], [-0.23, 2.7, 0], [0, 0, 3.32]]}, {"site": "S1", "mean": -2.11, "tensor": [[-1.85, -0.05, 0], [0.05, -1.85, 0], [0, 0, -2.62]]}, {"site": "S2", "mean": -2.3, "tensor": [[-2.78, -0.18, -0.06], [-0.29, -1.6, 0.1], [0.03, 0.11, -2.53]]}, {"site": "S3", "mean": -2.12, "tensor": [[-2.57, 0.15, 0], [0.27, -2.14, 0.24], [-0.11, 0.17, -1.64]]}]}, "ground_state": {"method": "r²SCAN", "program": "our DFT code", "energy_above_hull_meV_per_atom": 0, "magnetic_order_without_4f_moments": "none"}, "notes_on_the_results": {"notes": ["The field's k-mesh was a little too coarse. So HSE06's response is corrected by two thirds of the change that r²SCAN shows from that mesh to a converged one, since HSE06's electronic permittivity changed by about that share in our tests. Uncorrected, the mean electronic permittivity is 6.35."]}, "run_times": {"this_property": ["Our DFT code, HSE06 single point (24 atoms, 12 k-points): 90 s on 16 vCPUs (Intel Xeon).", "Our DFT code, HSE06 DFPT permittivity and Born charges with their ground state (24 atoms, 12 k-points): 14 min on 32 vCPUs (Intel Xeon).", "Our DFT code, r²SCAN DFPT permittivity and Born charges with their ground state, 2 runs (24 atoms): 44 s (12 k-points) and 9.2 min (45 k-points, 288-point k-mesh for the field's response in a reduced basis) on 16 vCPUs (AMD EPYC).", "Together these used 10 vCPU-hours."]}}